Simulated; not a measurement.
{"formula": "C9H7ClN2O2", "space_group": "P-1", "property": "band gap", "method": {"name": "HSE06, without phonons or spin–orbit coupling, but for the values that name the coupling", "program": "dft", "known_error": ""}, "notes": ["Coordinates of k are in the reciprocal axes of the conventional cell."], "values": {"band_gap_eV": 2.34, "gap_type": "indirect", "valence_top_at": "zone-boundary point k = (0, 0, 0.5)", "conduction_bottom_at": "zone-boundary point k = (0.5, −0.5, 0.5)", "least_direct_gap_eV": 2.54, "least_direct_gap_at": "Γ", "band_gap_with_spin_orbit_eV": 2.34}, "structure": {"cell": {"a": 5.966, "b": 8.255, "c": 10.131, "alpha": 114.44, "beta": 95.24, "gamma": 97.87}, "sites": [["C", "2i", 0.0032, 0.3349, 0.2928], ["C", "2i", 0.0334, 0.7433, 0.6069], ["C", "2i", 0.1868, 0.7, 0.8165], ["C", "2i", 0.2291, 0.3006, 0.9231], ["C", "2i", 0.2346, 0.4021, 0.0499], ["C", "2i", 0.2404, 0.5258, 0.2033], ["C", "2i", 0.2425, 0.8536, 0.6195], ["C", "2i", 0.3904, 0.8089, 0.8287], ["C", "2i", 0.4168, 0.8874, 0.7307], ["H", "2i", 0.114, 0.6122, 0.2096], ["H", "2i", 0.1707, 0.6414, 0.8938], ["H", "2i", 0.2245, 0.2144, 0.8099], ["H", "2i", 0.2597, 0.9117, 0.5421], ["H", "2i", 0.334, 0.458, 0.3784], ["H", "2i", 0.4088, 0.6149, 0.2476], ["H", "2i", 0.4685, 0.1667, 0.086], ["O", "2i", 0.0988, 0.2163, 0.5953], ["O", "2i", 0.333, 0.3754, 0.5232], ["N", "2i", 0.141, 0.2839, 0.5098], ["N", "2i", 0.2032, 0.437, 0.2989], ["Cl", "2i", 0.3263, 0.9697, 0.2466]], "relaxed_in": "r²SCAN+rVV10", "starting_structure": "a measured one from the Crystallography Open Database"}, "ground_state": {"method": "r²SCAN+rVV10", "program": "dft", "energy_above_hull_meV_per_atom": 522, "band_gap_eV": 1.65, "magnetic_order": "none"}, "notes_on_the_results": {"notes": ["Spin–orbit coupling doesn't change the gap in r²SCAN on this structure, and so is taken not to change HSE06's.", "The remaining notes are on the crystal's structure and ground state.", "Its volume ends 7% smaller than in the measured structure from which it began. The calculation leaves out thermal and zero-point expansion."]}, "run_times": {"this_property": ["HSE06 single point with band energies (42 atoms, 24 k-points, bands at 4 k-points): 20 s on 32 vCPUs (AMD EPYC).", "r²SCAN single point, 2 runs (42 atoms): 11 s (24 k-points) and 20 s (96 k-points) on 16 vCPUs (AMD EPYC).", "r²SCAN single point with band energies, 3 runs (42 atoms, 24 k-points): from 8 s (bands at 36 k-points) to 23 s (bands at 116 k-points) on 16 vCPUs (AMD EPYC), summing to 41 s.", "r²SCAN+SOC single point with band energies (42 atoms, 24 k-points, with a search for the band edges over many further k-points): 16 s on 16 vCPUs (AMD EPYC).", "Together these used 34 vCPU-minutes.", "Of these, the runs added for a study of the band edges with spin–orbit coupling (methods run: r²SCAN, r²SCAN+SOC) used 23 vCPU-minutes.", "A calculation may also rest on runs that weren't added for it."]}}